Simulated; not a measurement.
{"formula": "LuH2", "space_group": "Fm-3m", "property": "relaxed structure and ground state", "method": {"name": "revPBE", "program": "dft", "in_general": "The crystal is relaxed with density functional theory in a plane-wave PAW code, using revPBE, a GGA functional, with spin. DFT starts from a learned potential's guess (PET-MAD or PET-OMat) where that lies near the starting structure, and from the starting structure too where the guess goes far. A few collinear magnetic orders are tried wherever a moment survives, and the relaxation keeps the starting symmetry unless such an order lowers it. All this is at 0 K, for perfectly ordered crystals, without zero-point energy, spin–orbit coupling, a Hubbard U or long-range dispersion forces."}, "structure": {"cell": {"a": 5.053}, "sites": [["Lu", "4a", 0, 0, 0], ["H", "8c", 0.25, 0.25, 0.25]], "relaxed_in": "revPBE", "starting_structure": "a measured one from the Crystallography Open Database", "before_relaxation": {"space_group": "Fm-3m", "cell": {"a": 5.033}, "sites": [["Lu", "4a", 0, 0, 0], ["H", "8c", 0.25, 0.25, 0.25]]}}, "values": {"volume_Å3_per_atom": 10.75, "density_g_per_cm3": 9.11, "formation_energy_eV_per_atom": -0.571, "band_gap_eV": 0.0, "magnetic_order": "none"}, "measured": ["Measured at an unlisted temperature: a = 5.033 Å (Wyckoff, Crystal Structures, volume 1, 1963; COD 9009021). The relaxed volume is 1.2% larger."], "notes_on_the_results": {"notes": ["Relaxed LuH₂: space group Fm-3m, 3 atoms in the primitive cell, 10.75 Å³ per atom, 9.11 g/cm³", "Neighbours: Lu has 8 H at 2.19 Å and 12 Lu at 3.57 Å [LuH₈ cube]. H has 4 Lu at 2.19 Å.", "Formation energy: −0.571 eV per atom, from hcp Lu (space group P6_3/mmc) and H₂ molecules.", "Magnetism: no moments. No lower state came from starting with parallel spins.", "Band gap (revPBE): none, so it is a metal. The density of states at the Fermi level, averaged over about 0.1 eV, is 0.20 per eV per atom."]}, "run_times": {"this_calculation": ["revPBE single point, 4 runs (3 atoms): from 3 s (10×10×10 k-mesh, spin-polarised, light settings) to 5 s (7×7×7 k-mesh, spin-polarised) on 4 vCPUs (Intel Xeon), summing to 15 s.", "revPBE relaxation, 2 runs (3 atoms): 5 s (11×11×11 k-mesh, 5 steps) and 6 s (19×19×19 k-mesh, 4 steps) on 4 vCPUs (Intel Xeon).", "revPBE single point with band energies (3 atoms, 11×11×11 k-mesh, bands at 199 k-points): 4 s on 4 vCPUs (Intel Xeon).", "Together these used 2.0 vCPU-minutes."]}}